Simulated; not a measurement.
{"formula": "CaYPd2Ga2", "space_group": "P-3m1", "property": "relaxed structure and formation energy", "method": {"name": "r²SCAN", "program": "dft", "known_error": "On alloys and other crystals with few anions or none in our tests, it missed measured formation enthalpies by 0.05 eV per atom and volumes by 1.5% on average. Its competing phases and elements may have used any of our builds. Put on one zero, their energies agreed within 0.13 meV per atom in nine of ten, but about one magnetic run in fifty ended in another state."}, "notes": ["A learned potential took the relaxation's first steps, and DFT finished it. No distortion of lower symmetry was looked for, except any that an order of spins or orbitals brings, so the crystal may be unstable against one.", "The hull is built from a list of measured and predicted phases of these elements, in the same method. Most of those were relaxed by a learned potential and then loosely by DFT, which in a few left the potential's cell as it was.", "In our tests the cohesive energies of 22 transition metals missed by 0.4 eV per atom on average, and a compound carries its elements' errors in proportion.", "The states at the Fermi level are averaged over about 0.1 eV.", "Our list of phases has no other structure of this formula, so none was compared."], "values": {"formation_energy_eV_per_atom": -0.816, "energy_above_hull_meV_per_atom": 43, "cohesive_energy_eV_per_atom": 4.16, "band_gap_eV": 0.0, "states_at_fermi_level_per_eV_per_atom": 0.57, "unenhanced_sommerfeld_coefficient_mJ_per_K2_per_mol_of_atoms": 1.35, "density_g_per_cm3": 6.41, "volume_Å3_per_atom": 20.76, "magnetic_order": "none", "dimensions_of_bonding": 3, "is_polar": false, "nearest_neighbours_Å": {"Pd–Ga": 2.55, "Y–Pd": 3.04, "Ca–Ga": 3.21}, "neighbours": {"Ca": "6 Ga at 3.21 Å, 6 Pd at 3.26 Å and 2 Y at 3.70 Å", "Y": "6 Pd at 3.04 Å, 6 Ga at 3.08 Å and 2 Ca at 3.70 Å", "Pd": "3 Ga at 2.55 Å, 3 Y at 3.04 Å and 3 Ca at 3.26 Å", "Ga": "3 Pd at 2.55 Å, 3 Y at 3.08 Å and 3 Ca at 3.21 Å"}, "lowest_mixture_of_other_formulas": [{"formula": "Ca4Pd4Ga3", "space_group": "C2/c", "share_of_atoms": 0.458, "formation_energy_eV_per_atom": -0.79, "structure_is_by_analogy": true}, {"formula": "YPdGa", "space_group": "Pnma", "share_of_atoms": 0.375, "formation_energy_eV_per_atom": -0.944, "structure_is_from": "the Materials Project"}, {"formula": "YPdGa2", "space_group": "Cmcm", "share_of_atoms": 0.167, "formation_energy_eV_per_atom": -0.857, "structure_is_from": "the Materials Project"}], "energy_above_that_mixture_meV_per_atom": 43}, "structure": {"cell": {"a": 4.412, "c": 7.391}, "sites": [["Ca", "1a", 0, 0, 0], ["Y", "1b", 0, 0, 0.5], ["Pd", "2d", "1/3", "2/3", 0.2746], ["Ga", "2d", "1/3", "2/3", 0.7347]], "relaxed_in": "r²SCAN", "before_relaxation": {"source": "a calculated one from the Alexandria database", "space_group": "P-3m1", "cell": {"a": 4.462, "c": 7.335}, "sites": [["Ca", "1a", 0, 0, 0], ["Y", "1b", 0, 0, 0.5], ["Pd", "2d", "1/3", "2/3", 0.2737], ["Ga", "2d", "1/3", "2/3", 0.7347]]}}, "notes_on_the_results": {"notes": ["The formation energy is relative to fcc Ca, hcp Y (ferromagnetic in r²SCAN, unlike the real metal; the moments lower that metal by about 40 meV per Y atom), fcc Pd (ferromagnetic in r²SCAN, unlike the real metal; the moments lower that metal by about 10 meV per Pd atom) and α-Ga.", "No lower state came from starting with parallel spins."]}, "run_times": {"relaxation_and_ground_state": ["The learned potential PET-MAD, first guess at the structure, which DFT may not use (6 atoms): 20 s on 4 vCPUs (Intel Xeon).", "r²SCAN single point, 5 runs (6 atoms): from 9 s (320 k-points, light settings) to 16 s (847 k-points) on 4 vCPUs (AMD EPYC), summing to 61 s.", "r²SCAN relaxation (6 atoms, 375 k-points, 6 steps): 15 s on 4 vCPUs (AMD EPYC).", "r²SCAN relaxation (6 atoms, 847 k-points, 5 steps): 11 s on 16 vCPUs (AMD EPYC).", "r²SCAN single point with band energies (6 atoms, 450 k-points, bands at 237 k-points): 26 s on 4 vCPUs (AMD EPYC).", "Together these used 11 vCPU-minutes."]}}